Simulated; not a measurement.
{"formula": "C26H48Cl2P2Pd", "space_group": "P1", "property": "relaxed structure and formation energy", "method": {"name": "r²SCAN+rVV10", "program": "dft", "known_error": "On molecular and organic crystals with hydrogen in our tests, none with a Hubbard U, it put 14 formation energies 0.1 eV per atom below their measured enthalpies, and made volumes 5% too small, on average. Its competing phases and elements may have used any of our builds. Put on one zero, their energies agreed within 0.13 meV per atom in nine of ten, but about one magnetic run in fifty ended in another state."}, "notes": ["The hull is built from a list of measured and predicted phases of these elements, in the same method. Most of those were relaxed by a learned potential and then loosely by DFT, which in a few left the potential's cell as it was.", "In our tests the cohesive energies of 22 transition metals missed by 0.4 eV per atom on average, and a compound carries its elements' errors in proportion.", "The formation energy leaves out zero-point energy, which matters with so much hydrogen.", "The cohesive energy is relative to free atoms, and not to free molecules.", "An organic compound can lie far above the hull and still keep, since its bonds change only over high barriers.", "The groups are judged by their atoms' distances, and leave out bonds to metals.", "A label such as C1 counts that element's sites, in the structure's order.", "Our list of phases has no other structure of this formula, so none was compared.", "In a crystal of molecules, the gap in r²SCAN+rVV10 was typically 35 to 45% narrower than by G₀W₀ in our tests."], "values": {"formation_energy_eV_per_atom": -0.202, "energy_above_hull_meV_per_atom": 45, "cohesive_energy_eV_per_atom": 4.34, "band_gap_eV": 3.39, "gap_is_direct": false, "least_direct_gap_eV": 3.48, "density_g_per_cm3": 1.5, "volume_Å3_per_atom": 8.42, "magnetic_order": "none", "covalent_groups_of_non_metals_per_formula_unit": {"C26H48P2": 1}, "dimensions_of_bonding": 0, "is_polar": true, "nearest_neighbours_Å": {"C–H": 1.09, "C–P": 1.83, "Pd–P": 2.23, "Pd–Cl": 2.39}, "neighbours": {"Pd": "2 P at 2.23 Å and 2 Cl at 2.39 and 2.40 Å [PdP₂Cl₂ square, angles 87 to 95°]", "C1, C2, C3, C5, C6, C8, C9, C10, C11, C15, C16, C17, C18, C19, C20, C21, C22, C23, C24 and C25": "2 H at 1.09 to 1.10 Å (106 to 108° apart) and 2 C at 1.52 to 1.53 Å (C–C–C 110 to 112°)", "C4, C7, C14 and C26": "1 H at 1.09 to 1.10 Å, 2 C at 1.53 Å (C–C–C 111°) and 1 P at 1.83 to 1.85 Å", "C12 and C13": "2 H at 1.09 Å (105 to 108° apart), 1 C at 1.52 Å and 1 P at 1.84 Å (C–C–P 111 to 112°)", "P1 and P2": "3 C at 1.83 to 1.85 Å and 1 Pd at 2.23 Å", "H1, H2, H3, H4, H5, H6, H7, H8, H9, H10, H11, H12, H13, H14, H15, H16, H17, H18, H19, H20, H21, H22, H23, H24, H25, H26, H27, H28, H29, H30, H31, H32, H33, H34, H35, H36, H37, H38, H39, H40, H41, H42, H43, H44, H45, H46, H47 and H48": "1 C at 1.09 to 1.10 Å", "Cl1 and Cl2": "1 Pd at 2.39 to 2.40 Å"}, "lowest_mixture_of_other_formulas": [{"formula": "CH4", "space_group": "I-43m", "share_of_atoms": 0.438, "formation_energy_eV_per_atom": -0.258, "structure_is_from": "the Materials Project"}, {"formula": "C4H12PCl", "space_group": "P6_3mc", "share_of_atoms": 0.38, "formation_energy_eV_per_atom": -0.318, "structure_is_by_analogy": true}, {"formula": "C", "share_of_atoms": 0.157}, {"formula": "Pd3P", "space_group": "Pnma", "share_of_atoms": 0.017, "formation_energy_eV_per_atom": -0.513, "structure_is_from": "the Materials Project"}, {"formula": "HCl", "space_group": "Cmc2_1", "share_of_atoms": 0.008, "formation_energy_eV_per_atom": -0.632, "structure_is_from": "the Materials Project"}], "energy_above_that_mixture_meV_per_atom": 45}, "structure": {"cell": {"a": 7.286, "b": 9.201, "c": 10.705, "alpha": 94.21, "beta": 108.22, "gamma": 100.04}, "sites": [["Pd", "1a", 0.0006, 0.0037, 0.0005], ["C", "1a", 0.0304, 0.3908, 0.2005], ["C", "1a", 0.0462, 0.8363, 0.5873], ["C", "1a", 0.083, 0.2171, 0.6678], ["C", "1a", 0.1205, 0.7067, 0.1691], ["C", "1a", 0.1787, 0.3564, 0.6238], ["C", "1a", 0.201, 0.5003, 0.3034], ["C", "1a", 0.2337, 0.1686, 0.7836], ["C", "1a", 0.2687, 0.4833, 0.7387], ["C", "1a", 0.2847, 0.6273, 0.2397], ["C", "1a", 0.3255, 0.2961, 0.8995], ["C", "1a", 0.3425, 0.9961, 0.3788], ["C", "1a", 0.342, 0.8076, 0.9979], ["C", "1a", 0.3596, 0.9153, 0.8991], ["C", "1a", 0.4103, 0.9865, 0.2569], ["C", "1a", 0.4187, 0.4358, 0.8547], ["C", "1a", 0.4872, 0.1428, 0.2297], ["C", "1a", 0.51, 0.0837, 0.4997], ["C", "1a", 0.5877, 0.2388, 0.4732], ["C", "1a", 0.6539, 0.2292, 0.3517], ["C", "1a", 0.6763, 0.6571, 0.5994], ["C", "1a", 0.7605, 0.6195, 0.4902], ["C", "1a", 0.8386, 0.7399, 0.7256], ["C", "1a", 0.8689, 0.4688, 0.1262], ["C", "1a", 0.8804, 0.7579, 0.4615], ["C", "1a", 0.9509, 0.5977, 0.0631], ["C", "1a", 0.9589, 0.8781, 0.6945], ["P", "1a", 0.1397, 0.9965, 0.8424], ["P", "1a", 0.2175, 0.8746, 0.1091], ["H", "1a", 0.0202, 0.1288, 0.5831], ["H", "1a", 0.0689, 0.3889, 0.5407], ["H", "1a", 0.0586, 0.7502, 0.2413], ["H", "1a", 0.0851, 0.3375, 0.1281], ["H", "1a", 0.1338, 0.9344, 0.5659], ["H", "1a", 0.1461, 0.7606, 0.6228], ["H", "1a", 0.1496, 0.5135, 0.771], ["H", "1a", 0.1504, 0.5473, 0.381], ["H", "1a", 0.2089, 0.3198, 0.9376], ["H", "1a", 0.215, 0.0497, 0.3571], ["H", "1a", 0.2949, 0.3305, 0.5862], ["H", "1a", 0.2508, 0.6992, 0.9471], ["H", "1a", 0.3179, 0.4435, 0.3532], ["H", "1a", 0.2928, 0.8848, 0.4011], ["H", "1a", 0.3542, 0.1408, 0.7512], ["H", "1a", 0.3376, 0.5826, 0.7065], ["H", "1a", 0.3456, 0.5816, 0.1673], ["H", "1a", 0.3648, 0.202, 0.2031], ["H", "1a", 0.3888, 0.8634, 0.8139], ["H", "1a", 0.4068, 0.7051, 0.3145], ["H", "1a", 0.4367, 0.2622, 0.9805], ["H", "1a", 0.4614, 0.09, 0.5864], ["H", "1a", 0.4804, 0.5257, 0.9384], ["H", "1a", 0.4854, 1.0082, 0.9452], ["H", "1a", 0.4696, 0.302, 0.4554], ["H", "1a", 0.4879, 0.7912, 0.0561], ["H", "1a", 0.5332, 0.9276, 0.2767], ["H", "1a", 0.5432, 0.4131, 0.8247], ["H", "1a", 0.5421, 0.135, 0.146], ["H", "1a", 0.5683, 0.7276, 0.5645], ["H", "1a", 0.6312, 0.0235, 0.5247], ["H", "1a", 0.5968, 0.5555, 0.6218], ["H", "1a", 0.7062, 0.3403, 0.3304], ["H", "1a", 0.6422, 0.5634, 0.3999], ["H", "1a", 0.708, 0.2994, 0.5606], ["H", "1a", 0.7785, 0.1725, 0.3709], ["H", "1a", 0.754, 0.3881, 0.0495], ["H", "1a", 0.7747, 0.7729, 0.8005], ["H", "1a", 0.7849, 0.8355, 0.4222], ["H", "1a", 0.8004, 0.5128, 0.1948], ["H", "1a", 0.8352, 0.6564, 0.0148], ["H", "1a", 0.8567, 0.5403, 0.522], ["H", "1a", 0.8561, 0.9514, 0.657], ["H", "1a", 0.9359, 0.6648, 0.7682], ["H", "1a", 0.9414, 0.7286, 0.3843], ["H", "1a", 0.9612, 0.2398, 0.7], ["H", "1a", 0.9698, 0.3002, 0.246], ["H", "1a", 1.0031, 0.5518, 0.9859], ["Cl", "1a", 0.7816, 0.1468, 0.8738], ["Cl", "1a", 0.8432, 0.9744, 0.1646]], "relaxed_in": "r²SCAN+rVV10", "before_relaxation": {"source": "a measured one from the Crystallography Open Database", "space_group": "P1", "cell": {"a": 7.398, "b": 9.433, "c": 10.825, "alpha": 93.23, "beta": 107.93, "gamma": 99.92}, "sites": [["Pd", "1a", 0, 0, 0], ["C", "1a", 0.0369, 0.3981, 0.1934], ["C", "1a", 0.0525, 0.8415, 0.5928], ["C", "1a", 0.079, 0.2162, 0.6724], ["C", "1a", 0.1247, 0.7097, 0.1697], ["C", "1a", 0.1704, 0.3532, 0.6288], ["C", "1a", 0.207, 0.5006, 0.2957], ["C", "1a", 0.2267, 0.1648, 0.7831], ["C", "1a", 0.2623, 0.4717, 0.7392], ["C", "1a", 0.2856, 0.6283, 0.2328], ["C", "1a", 0.323, 0.2857, 0.8979], ["C", "1a", 0.3415, 0.9906, 0.3745], ["C", "1a", 0.3437, 0.8141, 0.9987], ["C", "1a", 0.3572, 0.9193, 0.8998], ["C", "1a", 0.4053, 0.9839, 0.253], ["C", "1a", 0.4111, 0.4241, 0.8532], ["C", "1a", 0.4756, 0.1363, 0.224], ["C", "1a", 0.5026, 0.0778, 0.4917], ["C", "1a", 0.571, 0.2294, 0.4623], ["C", "1a", 0.6352, 0.2236, 0.3425], ["C", "1a", 0.6936, 0.6627, 0.6062], ["C", "1a", 0.7774, 0.6281, 0.4999], ["C", "1a", 0.8505, 0.7445, 0.73], ["C", "1a", 0.8806, 0.4781, 0.1278], ["C", "1a", 0.8898, 0.7623, 0.4698], ["C", "1a", 0.9547, 0.6064, 0.0656], ["C", "1a", 0.9636, 0.8813, 0.6975], ["P", "1a", 0.1364, 0.9958, 0.8428], ["P", "1a", 0.2172, 0.8754, 0.1084], ["H", "1a", 0.0295, 0.1422, 0.6005], ["H", "1a", 0.0726, 0.3854, 0.5634], ["H", "1a", 0.0751, 0.7426, 0.2349], ["H", "1a", 0.0822, 0.357, 0.1292], ["H", "1a", 0.1187, 0.9271, 0.5714], ["H", "1a", 0.1411, 0.7799, 0.6253], ["H", "1a", 0.1642, 0.4997, 0.7691], ["H", "1a", 0.1641, 0.5363, 0.3633], ["H", "1a", 0.2281, 0.3062, 0.935], ["H", "1a", 0.2316, 0.0349, 0.3568], ["H", "1a", 0.2666, 0.3315, 0.5937], ["H", "1a", 0.2744, 0.7219, 0.9536], ["H", "1a", 0.3072, 0.4493, 0.3314], ["H", "1a", 0.3078, 0.8948, 0.3945], ["H", "1a", 0.3195, 0.1414, 0.7454], ["H", "1a", 0.3253, 0.552, 0.7086], ["H", "1a", 0.3336, 0.5929, 0.1677], ["H", "1a", 0.3694, 0.1847, 0.201], ["H", "1a", 0.3749, 0.8698, 0.8268], ["H", "1a", 0.3876, 0.6927, 0.2979], ["H", "1a", 0.4226, 0.2535, 0.962], ["H", "1a", 0.4554, 0.0846, 0.5636], ["H", "1a", 0.4561, 0.4991, 0.9242], ["H", "1a", 0.4654, 0.9962, 0.939], ["H", "1a", 0.4677, 0.2805, 0.4471], ["H", "1a", 0.4708, 0.8066, 0.0496], ["H", "1a", 0.5105, 0.9345, 0.2721], ["H", "1a", 0.5168, 0.4068, 0.8263], ["H", "1a", 0.5247, 0.1294, 0.1529], ["H", "1a", 0.6002, 0.7211, 0.5748], ["H", "1a", 0.6088, 0.0294, 0.5134], ["H", "1a", 0.6327, 0.5748, 0.6276], ["H", "1a", 0.6686, 0.3195, 0.3229], ["H", "1a", 0.6747, 0.5849, 0.423], ["H", "1a", 0.6769, 0.2784, 0.535], ["H", "1a", 0.7455, 0.1796, 0.3605], ["H", "1a", 0.7812, 0.4129, 0.0616], ["H", "1a", 0.7909, 0.7711, 0.7915], ["H", "1a", 0.8041, 0.8255, 0.4364], ["H", "1a", 0.8289, 0.5125, 0.1912], ["H", "1a", 0.853, 0.6568, 0.0306], ["H", "1a", 0.8613, 0.5622, 0.528], ["H", "1a", 0.8745, 0.9412, 0.6612], ["H", "1a", 0.9375, 0.6832, 0.7664], ["H", "1a", 0.9457, 0.736, 0.4059], ["H", "1a", 0.9759, 0.2355, 0.7013], ["H", "1a", 0.9845, 0.3232, 0.235], ["H", "1a", 0.998, 0.5728, 0.9973], ["Cl", "1a", 0.7807, 0.1345, 0.8738], ["Cl", "1a", 0.8507, 0.9753, 0.1644]]}}, "measured": ["Measured at 298 K: a = 7.398 Å, b = 9.433 Å, c = 10.825 Å, α = 93.23°, β = 107.93° and γ = 99.92° (Ganguly et al., Acta Crystallographica C, 1994; COD 2009436). The relaxed volume is 5.4% smaller. In the measured cell, the relaxed fractional coordinates put every atom but H within 0.15 Å of its measured place, and every H within 0.33 Å. A measured place of H is often rough, above all where it was found with X-rays, which hardly see H and put it too near the atom that it is bonded to."], "notes_on_the_results": {"notes": ["DFT reaches this structure both by itself and after a learned potential has taken the relaxation's first steps. No distortion of lower symmetry was looked for, except any that an order of spins or orbitals brings, so the crystal may be unstable against one.", "Its volume ends 5% smaller than in the measured structure from which it began. The calculation leaves out thermal and zero-point expansion.", "The strongest bonds, judged by their lengths, form separate PdC₂₆P₂H₄₈Cl₂ groups, and the shortest contact between those is H–H at 1.98 Å. Between atoms other than H it is C–Cl at 3.46 Å.", "The formation energy is relative to fcc Pd (ferromagnetic in r²SCAN+rVV10, unlike the real metal; the moments lower that metal by about 10 meV per Pd atom), graphite, black P (measured enthalpies usually start from red P or else from white P, which lies higher), H₂ molecules and Cl₂ molecules.", "No moments survive from a start with parallel spins.", "The band gap is indirect, from the zone-boundary point k = (0.5, 0, −0.5) to the zone-boundary point k = (0, 0.5, −0.5). The least direct gap lies at the zone-boundary point k = (0, 0, 0.5). Here k is in the reciprocal axes of the conventional cell."]}, "run_times": {"relaxation_and_ground_state": ["The learned potential PET-MAD, first guess at the structure, which DFT may not use (79 atoms): 90 s on 4 vCPUs (AMD EPYC).", "r²SCAN+rVV10 single point, 2 runs (79 atoms, spin-polarised): 22 s (12 k-points) and 28 s (18 k-points) on 16 vCPUs (AMD EPYC).", "r²SCAN+rVV10 relaxation, 3 runs (79 atoms): from 25 s (12 k-points, 8 steps) to 53 s (72 k-points, 2 steps) on 16 vCPUs (AMD EPYC), summing to 1.9 min.", "r²SCAN+rVV10 single point with band energies, 2 runs (79 atoms, 18 k-points): 71 s (bands at 95 k-points) and 76 s (bands at 76 k-points) on 16 vCPUs (AMD EPYC).", "Together these used 89 vCPU-minutes."]}}